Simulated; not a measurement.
{"formula": "Ca2V2O7", "space_group": "C2/m", "property": "point defect", "of": {"defect": "Si on V's site"}, "method": {"name": "r²SCAN supercell at one k-point, searched from several starting structures in PBEsol, relaxed in VASP, given its energies by single points in our DFT code, corrected for its size, and set against HSE06's band edges", "program": "VASP 6.6.1 for the supercells' structures, with our DFT code for their energies, our DFT code for the band edges and the permittivity, and pydefect 0.10.1 for the correction", "known_error": "Twenty-four acceptors' levels were 0.26 eV from measured ones on average, and mostly too deep; formation energies were 0.5 eV off for Schottky and Frenkel pairs, nearly all in halides, and a like calculation of neutral oxygen vacancies was 0.8 eV off. All those tests but the oxygen vacancies' had VASP's energies for the supercells, and not our DFT code's. The cells weren't relaxed again in our DFT code, which would usually change the energies only slightly. A capture's relaxation and emission peak are more sensitive to that."}, "notes": ["Charges from +1 to −1 were calculated, in a supercell of 66 atoms whose images lie 9.9 Å apart. There, at one mean-value k-point, away from Γ, VASP relaxed eleven defect structures with PBEsol, and then, with r²SCAN, the best at each charge that the defect held. A relaxation stops, often at its first step in the second functional, once it is predicted to gain under 4 meV more in the first or 8 meV in the second, and that gain is counted. One that runs out of steps may have up to 50 meV left. The size correction (after Kumagai and Oba) uses a static permittivity of 8.1 to 10.2 by axis.", "Each charge's spin was chosen at a k-point that splits degenerate levels, and in PBEsol unless another came close there, so a higher one may be the true one. Only the nearest neighbours are listed, so longer bonds may be left out. In such a compound of V, HSE06's gap may be too wide as well as too narrow, and the levels' depths err with it. The edges' error also passes into the formation energies of charged states, and of those with a shallow or localised carrier.", "The remaining notes are on the crystal's structure and ground state.", "In our tests on thirteen oxides of pentavalent V, the gap in r²SCAN was from 13% narrower than the measured one to 30% wider, and more often wider."], "caution": "Some of these results are doubtful; see the notes after them.", "structure": {"cell": {"a": 7.221, "b": 9.262, "c": 4.951, "beta": 102.31}, "sites": [["Ca", "4g", 0, 0.3054, 0], ["V", "4i", 0.225, 0, 0.4105], ["O", "2c", 0, 0, 0.5], ["O", "4i", 0.3864, 0, 0.7123], ["O", "8j", 0.2408, 0.1503, 0.2227]], "relaxed_in": "r²SCAN", "starting_structure": "a calculated one from the Alexandria database"}, "values": {"host_band_gap_eV": 4.78, "stable_charges": [0, -1], "further_charges_may_be_stable": true, "transition_levels": [{"charges": "0/-1", "above_valence_band_eV": 1.6, "below_conduction_band_eV": 3.18}], "formation_energy_with_fermi_level_at_valence_band_top_eV": {"0": 1.93, "-1": 3.53}, "formation_energy_with_fermi_level_in_mid_gap_eV": 1.14, "growth_for_these_energies": {"favours_the_defect": "most", "chemical_potentials_from_elements_at_0_K_eV": {"Si": -7.39, "V": -7.04}, "in_equilibrium_with": ["O₂ gas at 1000 K and 1 bar", "solid CaSiO₃ from the Materials Project"]}, "unpaired_electrons": {"0": 1, "-1": 0}, "capture_of_a_carrier": {"charge_before": 0, "captures": "electron", "zero_phonon_line_eV": 3.18, "relaxation_energy_eV": 1.01, "mean_phonon_energy_meV": 66, "huang_rhys_factor": 15.3, "classical_barrier_to_nonradiative_capture_eV": 1.17, "emission_peak_if_radiative_eV": 2.17, "emission_width_at_300_K_eV": 0.65}}, "ground_state": {"method": "r²SCAN", "program": "our DFT code", "energy_above_hull_meV_per_atom": 0, "magnetic_order": "none"}, "notes_on_the_results": {"notes": ["Aligned by the mean electrostatic potential, HSE06's valence-band top lies 0.68 eV below r²SCAN's, and its conduction-band bottom 0.53 eV above r²SCAN's, whose gap is 3.57 eV with the supercell's settings. Unless it is said below, a deep level stays put while those edges move, so its depth changes by that edge's shift.", "The formation energies and levels are from single points in our DFT code with r²SCAN, at the same k-point, on the structures that VASP relaxed: the perfect cell's and the defect's at charges of +1, 0 and −1. The elements' energies are our DFT code's too, as the chemical potentials are. The structures, the spins, the orbitals that decide which states count and the relaxation that follows a capture are VASP's. So are r²SCAN's own gap and band edges above, and the energy by which the perfect crystal traps a carrier, which therefore compares only roughly with the energies here.", "At a charge of −1, it has 4 O at 1.62 to 1.71 Å, where V had 4 O at 1.69 to 1.77 Å. At a charge of 0, with one unpaired electron and 84% of the atoms' spin on two O, it has 4 O at 1.59 to 1.65 Å, where V had 4 O at 1.69 to 1.77 Å. At a charge of +1, with two unpaired electrons and 81% of the atoms' spin on four O, it has 4 O at 1.62 to 1.64 Å, where V had 4 O at 1.69 to 1.77 Å.", "At a charge of 0 the defect can capture an electron from the conduction-band bottom, which frees 3.18 eV. The atoms then move, by 2.0 amu^½ Å in mass-weighted distance, and give 1.01 eV to phonons, so the emission peaks at 2.17 eV. Of that relaxation, 0.36 eV is the correction for the cell's size, mostly for the ions' polarisation beyond it. The motion and its forces are only those within the cell. By the forces that set off that motion, the phonons' mean energy is 66 meV, and so the Huang–Rhys factor is 15. That makes the band 0.60 eV wide at half its height in the cold, and 0.65 eV at 300 K. The two states' parabolas cross 1.2 eV up, which is the classical barrier to capture without light. Any error in HSE06's gap passes into these energies. Stiff modes rule the phonons' mean energy, so the Huang–Rhys factor is a lower bound. The electron is taken from its band's edge, though by this method it first traps itself in this crystal, by 0.57 eV, which would lower the zero-phonon line by as much. In our tests in GaN, this method's emission peaks were 0.15 to 0.9 eV too low.", "At a charge of +1, but for the move of the valence-band top to HSE06's, holes are bound hardly more deeply than in the perfect crystal, if at all, and may lie on the host. So that charge isn't counted. Whether a charge more positive than 0 is stable isn't known, since that turns on an energy that this method can't give.", "These numbers aren't settled, and are only for information. With the Fermi level at the valence-band top, the formation energy came out at 1.25 eV at a charge of +1. Counted from the valence-band top, the runs put the level (+1/0) at 0.68 eV.", "O₂ is taken as no richer than at 1000 K and 1 bar, and all else is at 0 K. With the Fermi level less than 1.25 eV below the conduction-band bottom its energy is below zero, so it would form until it had pushed the Fermi level back."]}, "run_times": {"this_property": ["Our DFT code, r²SCAN single point (11 atoms, 60 k-points): 8 s on 4 vCPUs (AMD EPYC).", "Our DFT code, HSE06 single point with band energies (11 atoms, 36 k-points, bands at 4 k-points): 43 s on 16 vCPUs (AMD EPYC).", "Our DFT code, r²SCAN single point with band energies (11 atoms, 135 k-points, bands at 4 k-points): 10 s on 4 vCPUs (AMD EPYC).", "Our DFT code, r²SCAN DFPT Γ-point phonons, permittivity and Born charges with their ground state (11 atoms, 60 k-points, further k-points of its own for the field's response): 19 s on 16 vCPUs (AMD EPYC).", "pydefect, finite-size charge corrections, 12 runs: 2 to 4 s each on 4 vCPUs (Intel Xeon), summing to 34 s.", "Our DFT code, r²SCAN single point, 4 runs (66 atoms, 1 k-point): from 16 s to 55 s (spin-polarised) on 4 vCPUs (Intel Xeon), summing to 2.3 min.", "Its runs, timed or not, include those on the perfect crystal, and any on an element, but not those behind its hull of competing phases."]}}